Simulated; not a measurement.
{"formula": "LaScMg2", "space_group": "P4/mmm", "property": "magnetic ground state among collinear orders", "method": {"name": "r²SCAN", "program": "dft", "known_error": "On metals with no moment on V to Ni or in an f shell in our tests, it told rightly whether a magnet has a net moment or is an antiferromagnet in 4 of 7, gave moments to 7 of 18 that have no magnetic order, and made weak magnets' moments several times too large. Its competing phases and elements may have used any of our builds. Put on one zero, their energies agreed within 0.13 meV per atom in nine of ten, but about one magnetic run in fifty ended in another state."}, "notes": ["The moments are spins alone, and a site's is that within a sphere whose radius is about 0.4 of its atom's shortest bond.", "The polarisation is averaged over about 0.1 eV."], "caution": "Some of these results are doubtful; see the notes after them.", "structure": {"cell": {"a": 3.656, "c": 8.156}, "sites": [["La", "1a", 0, 0, 0], ["Sc", "1b", 0, 0, 0.5], ["Mg", "2h", 0.5, 0.5, 0.2857]], "relaxed_in": "r²SCAN", "starting_structure": "a calculated one from the Alexandria database"}, "values": {"magnetic_order": "ferrimagnetic", "kind_of_order_is_decided_in_this_method": true, "net_moment_μB_per_formula_unit": 0.01, "magnetisation_T": 0.001, "site_moments_μB": {"La": 0.17, "Sc": -0.19}, "spin_polarisation_at_fermi_level_percent": 2, "list_of_orders": [{"order": "the ground state's order (spins opposed in all of the La–Sc pairs at 4.07 Å)", "energy_meV_per_magnetic_atom": 0}, {"order": "no moments", "energy_meV_per_magnetic_atom": 5.5}]}, "ground_state": {"method": "r²SCAN", "program": "dft", "energy_above_hull_meV_per_atom": 54}, "notes_on_the_results": {"notes": ["By their coarse meshes of k-points, the list's energies can be several meV off.", "Another structure of this formula, one built by analogy in space group Fm-3m, lies 8 meV per atom below the crystal.", "Spins are parallel out to 3.66 Å, and opposed in all of the La–Sc pairs at 4.08 Å and in none of the La–La pairs at 5.17 Å. DFT often gives a metal weak moments that the real one lacks, so this one's may not be real.", "This is the lowest state found from ten collinear starts. The list's distances and energies, per La or Sc atom, are from rougher runs with fewer k-points, on the structure relaxed from parallel spins. Some spins of a parallel start turned over by themselves, so there is no relaxed parallel state to compare with."]}}